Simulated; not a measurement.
{"formula": "SrRu(BO3)2", "space_group": "R-3", "property": "magnetic ground state among collinear orders", "method": {"name": "r²SCAN", "program": "dft", "known_error": "On insulators without a U in our tests, it told rightly whether a magnet has a net moment or is an antiferromagnet in 124 of 135, missed measured ordered moments by 0.4 μB on average, and gave an order to 9 of 22 that really have none. Its competing phases and elements may have used any of our builds. Put on one zero, their energies agreed within 0.13 meV per atom in nine of ten, but about one magnetic run in fifty ended in another state."}, "notes": ["The moments are spins alone, and a site's is that within a sphere whose radius is about 0.4 of its atom's shortest bond. That holds only a third to three quarters of a 4d or 5d ion's spin."], "caution": "Some of these results are doubtful; see the notes after them.", "values": {"magnetic_order": "antiferromagnetic", "kind_of_order_is_decided_in_this_method": true, "net_moment_μB_per_formula_unit": 0.0, "site_moments_μB": {"Ru": [1.15, -1.15], "O": [0.07, -0.07, 0.03, -0.03, 0.0]}, "list_of_orders_from_another_structure_or_filling": [{"order": "the ground state's order (spins opposed in 2/3 of the Ru–Ru pairs at 4.92 Å and 1/3 at 6.16 Å)", "energy_meV_per_magnetic_atom": -5.1}, {"order": "spins opposed in 2/3 of the Ru–Ru pairs at 4.92 Å and 2/3 at 6.16 Å", "energy_meV_per_magnetic_atom": -5.0}, {"order": "spins opposed in 2/3 of the Ru–Ru pairs at 4.92 Å and half at 6.16 Å", "energy_meV_per_magnetic_atom": -3.2}, {"order": "spins opposed in none of the Ru–Ru pairs at 4.92 Å and all at 6.16 Å", "energy_meV_per_magnetic_atom": -1.1}, {"order": "parallel spins", "energy_meV_per_magnetic_atom": 0}]}, "structure": {"cell": {"a": 4.891, "c": 16.62}, "sites": [["Sr", "3a", 0, 0, 0], ["Ru", "3b", 0, 0, 0.5], ["B", "6c", 0, 0, 0.2324], ["O", "18f", 0.0315, 0.4133, 0.9033]], "relaxed_in": "r²SCAN", "starting_structure": "a calculated one from the Open Quantum Materials Database"}, "ground_state": {"method": "r²SCAN", "program": "dft", "energy_above_hull_meV_per_atom": 71}, "notes_on_the_results": {"notes": ["By their coarse meshes of k-points, the list's energies can be several meV off.", "The runs in the list of orders had another structure, spin state or filling of the orbitals than the ground state, so their energies don't measure the coupling of its spins.", "Spins are opposed in 2/3 of the Ru–Ru pairs at 4.89 Å and in 1/3 at 6.22 Å. The spins form alternating (101) layers, 4.1 Å apart.", "This is the lowest state found from seven collinear starts. The list's distances and energies, per Ru, are from rougher runs with fewer k-points, on the structure to which parallel spins first relaxed. With the two compared states relaxed and with the full k-points, this state lies 10.9 meV per Ru below parallel spins. The list leaves out further states, from +8.3 up.", "Parallel spins gain 51 meV per Ru by a distortion that changes the crystal's symmetry, to which an opposed order led, and the comparison allows for that.", "In its magnetic order, a distortion strains the crystal by up to 2.2% and shifts atoms by up to 0.04 Å, which is averaged out in the structure that is given. Before that averaging, Ru has 6 O (2 at 1.95, 2 at 2.01 and 2 at 2.03 Å).", "Without a U, the gap in r²SCAN of a compound with moments on an open d shell can be several times too narrow.", "The ground state leaves out spin–orbit coupling, which is strong on Ru, and can change or remove the moments, and with them the order and any gap."]}}